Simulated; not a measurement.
{"formula": "LaZnGaAl2", "space_group": "I-4m2", "property": "optical response and colour of a metal", "method": {"name": "r²SCAN", "program": "dft", "known_error": "In our tests on 21 metals, its reflectance near 633 nm missed the measured one by 4 percentage points in the median, but by 19 to 28 in copper, TiN and AuAl₂, and in an earlier test by 38 in VN."}, "notes": ["The spectrum is that of independent particles, without local fields or spin–orbit coupling. The free electrons' damping isn't calculated, but taken as 0.1 eV. The transitions between bands are smeared by 0.1 eV, and their lifetimes, which would smooth peaks and dips, are left out.", "A reflectance is a flat surface's at normal incidence, and the colour is that of its mirror reflection in daylight. They and ε are means over polarisations. The film is free-standing and has that mean ε, and the sunlight is AM1.5G. The sphere is far smaller than the wavelength, and a value for a range is a mean over photon energy. The dip is the lowest clear local minimum from 390 to 750 nm, and its place is only rough.", "r²SCAN misplaces the f levels of La, so the transitions from or to them are unreliable.", "The lowest plasmon is taken as the first energy at which ε₁ rises through zero with an ε₂ under 2, or under 5 if that zero is sharp. The strongest peak of energy loss can lie far higher. Over 8 eV ε₁ often grazes zero, so the plasmon can be many eV wide, and another zero could have counted. Its energy hasn't been tested against measurement."], "values": {"unscreened_plasma_energy_of_free_electrons_eV": 3.63, "least_unscreened_plasma_energy_over_polarisations_eV": 2.7, "polarisation_of_plasmon_and_onset": "across c", "lowest_plasmon_eV": 13.3, "interband_onset_eV": null, "reflectance_percent": {"450 nm": 64, "550 nm": 61, "633 nm": 60, "650 nm": 59}, "permittivity_at_633_nm": {"ε1": 0.2, "ε2": 30}, "dip_in_reflectance": {"wavelength_nm": 510, "reflectance_percent": 58}, "interband_ε2": {"0.5 eV": 82, "0.75 eV": 51, "1 eV": 43, "1.25 eV": 37, "1.5 eV": 33, "2 eV": 30, "3 eV": 18, "5 eV": 6.8}, "colour_CIELAB": {"L*": 82, "a*": 2, "b*": -3, "C*": 3}, "sunlight_absorbed_by_an_opaque_piece_percent": 37, "daylight_through_a_10_nm_film_percent": 16, "width_of_hyperbolic_range_eV": 0.0, "absorption_of_a_small_sphere_in_water_um2_per_um3": {"400 to 700 nm": 11, "700 to 1350 nm": 4.2}, "mean_interband_ε2_from_800_to_2500_nm": 45}, "structure": {"cell": {"a": 4.392, "c": 10.587}, "sites": [["La", "2a", 0, 0, 0], ["Zn", "2c", 0, 0.5, 0.25], ["Ga", "2d", 0, 0.5, 0.75], ["Al", "4e", 0, 0, 0.379]], "relaxed_in": "r²SCAN", "starting_structure": "a calculated one from the Open Quantum Materials Database"}, "ground_state": {"method": "r²SCAN", "program": "dft", "energy_above_hull_meV_per_atom": 49, "magnetic_order": "none"}, "notes_on_the_results": {"notes": ["The free electrons' plasma energy is 3.63 eV (4.0 across c and 2.7 along c). The plasmon is given for light polarised across c, where the crystal conducts best. That polarisation's ε₁ first rises through zero at 1.75 eV, but with an ε₂ of 28 that is too damped to count as a plasmon. The lowest zero that is sharp, or has little loss, is the plasmon at 13.30 eV.", "For light polarised across c, the ε₂ of the transitions between bands is already over 1 at 0.3 eV, the lowest energy that is looked at, so no onset is given. A clear window, in which it stays under 1 just above the plasmon, is looked for only where the plasmon lies under 5 eV.", "At 633 nm, by axis, ε is 0.57 + 31i across c and −0.54 + 28i along c.", "The absorption of a small sphere of it in water has no strong, clear peak between 0.5 and 5 eV, but rises to 72 μm² per μm³ by 5 eV. The sphere's plasmon needs ε₁ near −3.5 and a small ε₂.", "From 0.31 eV to 1.61 eV, ε₁ is negative for one polarisation and positive for another. But to count as hyperbolic it has to be larger in size than ε₂ in both, and no such range is 0.05 eV wide. Within that stretch it comes nearest at 0.65 eV, where ε is −40 + 70i across c and 24 + 53i along c."]}, "run_times": {"this_property": ["r²SCAN single point with independent-particle optics (5 atoms, 576 k-points, 64 bands, k·p interpolation between the k-points): 44 s on 4 vCPUs (AMD EPYC)."]}}